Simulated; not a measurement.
{"formula": "Ba6PdSe5", "space_group": "C2/m", "property": "phonon spectrum", "method": {"name": "harmonic phonons by finite displacements in r²SCAN+rVV10", "program": "The DFT code for the forces and phonopy 4.13 for the interpolation, with our own scripts for the force constants and sums", "known_error": "In our tests of r²SCAN on insulators without moments, the highest optical frequency at Γ, without any longitudinal shift, was typically 1.3% from the measured one (91 crystals) and the entropy at 298 K 1.2% (62), with nine in ten within about 6 and 4%, but one soft polar mode was 30% too low."}, "notes": ["The force constants are from frozen waves at 6 distinct wavevectors, on a superlattice that is at least 16 Å across.", "The LO–TO splitting is from Born charges and ε∞ found by perturbation theory with r²SCAN.", "The optical frequencies at Γ are without the shift of the longitudinal modes.", "The sums over the modes are given whether or not the crystal survives to each temperature, and leave out anharmonicity and thermal expansion.", "An instability between the calculated wavevectors could be missed, as could a weak one to a uniform strain.", "The Debye temperature is that of a Debye spectrum with the same mean frequency, and can lie far from the usual one, which rests on the sound waves.", "The dispersion's lines are in the reciprocal axes of the conventional cell, and run from Γ up to the wave that doubles the primitive cell. A point with * is interpolated, which is least sure for the lowest branches, and can make a real mode imaginary. At ζ = 0 the longitudinal modes have their shift for that direction.", "Wavevectors q are in the reciprocal axes of the conventional cell. After ≡ comes the shortest equivalent one.", "The remaining notes are on the crystal's structure and ground state.", "The gap in r²SCAN+rVV10 is typically 20 to 30% too narrow, by our tests."], "structure": {"cell": {"a": 8.066, "b": 13.97, "c": 8.066, "beta": 109.47}, "sites": [["Ba", "4i", 0.2478, 0, 0.7514], ["Ba", "8j", 0.2482, 0.1654, 0.2485], ["Pd", "2a", 0, 0, 0], ["Se", "2d", 0, 0.5, 0.5], ["Se", "4g", 0, 0.3335, 0], ["Se", "4h", 0, 0.1678, 0.5]], "relaxed_in": "r²SCAN+rVV10", "starting_structure": "a calculated one from the Alexandria database"}, "values": {"has_imaginary_modes": false, "highest_frequency_cm-1": 168, "optical_frequencies_at_gamma_cm-1": [64, 66, 66, 66, 68, 72, 74, 74, 75, 76, 76, 76, 76, 95, 99, 99, 100, 107, 109, 109, 111, 112, 113, 117, 119, 120, 122, 124, 124, 126, 127, 127, 133], "highest_longitudinal_frequency_at_gamma_cm-1": 168, "frequencies_at_zone_boundary_cm-1": {"q = (1, 0, 0) ≡ (0, 1, 0)": [39, 41, 50, 50, 55, 56, 65, 68, 68, 72, 72, 74, 76, 76, 76, 78, 85, 88, 95, 100, 108, 108, 110, 111, 113, 115, 119, 120, 120, 123, 124, 126, 127, 133, 147, 158], "q = (1/2, 1/2, 0)": [42, 43, 52, 53, 57, 63, 63, 66, 69, 71, 73, 73, 75, 76, 78, 82, 91, 93, 96, 96, 99, 107, 113, 114, 115, 116, 117, 118, 119, 121, 123, 128, 128, 132, 144, 156], "q = (1/2, 1/2, 1/2)": [46, 47, 49, 50, 53, 54, 55, 58, 66, 68, 71, 72, 73, 76, 76, 85, 90, 96, 96, 100, 108, 109, 112, 114, 114, 115, 117, 120, 121, 122, 126, 127, 132, 133, 139, 149], "q = (0, 0, 1/2)": [47, 48, 48, 48, 60, 68, 68, 69, 71, 72, 72, 72, 75, 75, 76, 76, 84, 96, 98, 99, 100, 107, 111, 111, 113, 114, 116, 118, 120, 121, 123, 124, 126, 128, 152, 165], "q = (1, 0, 1/2) ≡ (0, 1, 1/2)": [48, 48, 50, 52, 56, 58, 60, 61, 63, 65, 70, 73, 74, 75, 76, 93, 95, 95, 95, 100, 103, 109, 112, 112, 114, 116, 117, 118, 118, 120, 127, 131, 132, 134, 140, 141]}, "dispersion_cm-1": {"(ζ, 0, 0)": {"ζ = 0": [0, 0, 0, 64, 66, 66, 66, 68, 72, 74, 75, 75, 76, 76, 76, 76, 95, 99, 99, 100, 109, 109, 109, 112, 113, 116, 117, 120, 122, 124, 124, 126, 127, 127, 133, 168], "ζ = 1/2*": [47, 47, 50, 51, 57, 59, 63, 64, 70, 71, 71, 73, 74, 75, 77, 80, 95, 96, 97, 100, 100, 109, 110, 112, 114, 115, 116, 119, 119, 121, 124, 125, 130, 134, 138, 159], "ζ = 1": [39, 41, 50, 50, 55, 56, 65, 68, 68, 72, 72, 74, 76, 76, 76, 78, 85, 88, 95, 100, 108, 108, 110, 111, 113, 115, 119, 120, 120, 123, 124, 126, 127, 133, 147, 158]}, "(0, ζ, 0)": {"ζ = 0": [0, 0, 0, 64, 66, 66, 67, 68, 72, 74, 75, 76, 76, 76, 76, 76, 95, 99, 100, 100, 107, 109, 111, 112, 112, 113, 119, 120, 123, 124, 124, 126, 127, 127, 133, 168], "ζ = 1/2*": [21, 31, 41, 55, 57, 63, 68, 69, 69, 71, 71, 73, 76, 76, 78, 78, 82, 89, 105, 107, 107, 108, 110, 112, 114, 115, 119, 120, 122, 123, 123, 124, 130, 131, 134, 164], "ζ = 1": [39, 41, 50, 50, 55, 56, 65, 68, 68, 72, 72, 74, 76, 76, 76, 78, 85, 88, 95, 100, 108, 108, 110, 111, 113, 115, 119, 120, 120, 123, 124, 126, 127, 133, 147, 158]}, "(0, 0, ζ)": {"ζ = 0": [0, 0, 0, 64, 66, 66, 66, 68, 72, 74, 74, 75, 76, 76, 76, 78, 95, 99, 99, 100, 108, 109, 109, 111, 113, 117, 118, 120, 121, 124, 124, 126, 127, 127, 132, 168], "ζ = 1/4*": [26, 26, 37, 62, 62, 65, 68, 68, 71, 72, 74, 74, 75, 75, 77, 78, 95, 98, 99, 101, 106, 108, 109, 111, 112, 112, 118, 118, 120, 122, 123, 125, 126, 127, 145, 167], "ζ = 1/2": [47, 48, 48, 48, 60, 68, 68, 69, 71, 72, 72, 72, 75, 75, 76, 76, 84, 96, 98, 99, 100, 107, 111, 111, 113, 114, 116, 118, 120, 121, 123, 124, 126, 128, 152, 165]}}, "density_of_states": {"bin_width_cm-1": 10, "percent_of_modes": [0, 0, 1, 2, 4, 8, 11, 16, 4, 6, 9, 17, 12, 4, 2, 2, 1]}, "mean_frequency_cm-1": 93, "mean_frequency_by_element_cm-1": {"Ba": 84, "Pd": 65, "Se": 109}, "debye_temperature_of_the_mean_frequency_K": 178, "widest_gap_cm-1": 0, "zero_point_energy_meV_per_atom": 17.3, "vibrational_free_energy_meV_per_atom": {"50 K": 16, "100 K": 8, "200 K": -23, "298 K": -66, "600 K": -242, "1000 K": -536}, "vibrational_entropy_J_per_K_mol_atoms": {"50 K": 8.5, "100 K": 21.2, "200 K": 37.0, "298 K": 46.7, "600 K": 64.0, "1000 K": 76.7}, "isochoric_heat_capacity_J_per_K_mol_atoms": {"50 K": 14.3, "100 K": 21.3, "200 K": 23.9, "298 K": 24.5, "600 K": 24.8, "1000 K": 24.9}, "isochoric_specific_heat_at_298_K_J_per_g_K": 0.222, "mean_on_site_force_constant_N_per_m": {"Ba": 64, "Pd": 28, "Se": 59}, "rms_displacement_along_one_axis_at_298_K_Å": {"Ba": 0.109, "Pd": 0.139, "Se": 0.11}, "rms_displacement_along_one_axis_at_0_K_Å": {"Ba": 0.041, "Pd": 0.051, "Se": 0.047}, "rms_displacement_by_axis_at_298_K_Å": {"Ba": {"a": 0.109, "b": 0.109, "c": 0.109}, "Pd": {"a": 0.139, "b": 0.139, "c": 0.14}, "Se": {"a": 0.11, "b": 0.11, "c": 0.11}}}, "ground_state": {"method": "r²SCAN+rVV10", "program": "dft", "energy_above_hull_meV_per_atom": 41, "magnetic_order": "none"}, "notes_on_the_results": {"notes": ["The zone's boundary is listed only where a wave doubles the cell. The softest mode there has 60% of its kinetic energy on Ba, 21% on Pd and 19% on Se. Pd moves furthest.", "The spectrum has no gap wider than 6 cm⁻¹."]}, "run_times": {"this_property": ["r²SCAN+rVV10 single point (12 atoms, 4×4×4 k-mesh): 29 s on 4 vCPUs (AMD EPYC).", "r²SCAN+rVV10 single point, 98 runs: from 11 s (12 atoms, 4×4×4 k-mesh) to 46 s (24 atoms, 32 k-points) on 16 vCPUs (AMD EPYC), summing to 48 min.", "r²SCAN DFPT permittivity and Born charges with their ground state (12 atoms, 32 k-points, further k-points of its own for the field's response): 56 s on 16 vCPUs (AMD EPYC).", "phonopy, phonon spectrum and thermal properties from given force constants (12 atoms): 4 s on 4 vCPUs (AMD EPYC).", "phonopy, phonon density of states from given force constants (12 atoms): 2 s on 4 vCPUs (AMD EPYC).", "phonopy, phonon dispersion from given force constants (12 atoms): 3 s on 4 vCPUs (AMD EPYC).", "Together these used 13 vCPU-hours."]}}